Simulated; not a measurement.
{"formula": "Co2F5", "space_group": "P-1", "property": "band gap", "method": {"name": "HSE06, without phonons or spin–orbit coupling", "program": "dft", "known_error": "In our tests on 44 magnetic insulators of 3d metals, HSE06 missed the measured gap, mostly an edge of absorption, by 0.7 eV on average, and was usually too wide."}, "notes": ["The least direct gap is taken within one spin.", "HSE06's band edges were sought on its k-mesh, at points where the ground state's bands lie at or near their edges, and where its own levels pointed to a narrower gap. So a place that symmetry doesn't fix is usually taken from those bands, and is only rough.", "Coordinates of k are in the reciprocal axes of the conventional cell.", "The remaining notes are on the crystal's structure and ground state.", "r²SCAN+U can choose the wrong magnetic order, or give one to a crystal that really has none.", "With a U, an order of the d orbitals can distort a crystal far more than it really does."], "structure": {"cell": {"a": 4.774, "b": 5.493, "c": 6.722, "alpha": 102.73, "beta": 109.42, "gamma": 90.4}, "sites": [["Co", "2i", 0.1004, 0.2168, 0.2172], ["Co", "2i", 0.3912, 0.2882, 0.7823], ["F", "2i", 0.0186, 0.4656, 0.7177], ["F", "2i", 0.1618, 0.9583, 0.7073], ["F", "2i", 0.2183, 0.8801, 0.0916], ["F", "2i", 0.3652, 0.3654, 0.0954], ["F", "2i", 0.4027, 0.2457, 0.4873]], "relaxed_in": "r²SCAN+U (U = 2.3 eV on Co)", "starting_structure": "a calculated one from the Alexandria database"}, "values": {"band_gap_eV": 1.89, "gap_type": "between opposite spins", "valence_top_at": "zone-boundary point k = (0, 0, 0.5)", "conduction_bottom_at": "zone-boundary point k = (0.5, 0, −0.5)", "least_direct_gap_eV": 3.01, "least_direct_gap_at": "near k = (−0.43, 0.11, 0.59)", "sizes_of_the_largest_moments_within_atomic_spheres_μB": {"Co": 3.14, "F": 0.12}}, "ground_state": {"method": "r²SCAN+U", "program": "dft", "energy_above_hull_meV_per_atom": 28, "band_gap_eV": 0.88, "magnetic_order": "ferrimagnetic"}, "notes_on_the_results": {"notes": ["The valence top is in the majority spin, and the conduction bottom in the other.", "The remaining notes are on the crystal's structure and ground state.", "The crystal's relaxation began in space group C2/c with 14 atoms in the primitive cell, and didn't keep that symmetry."]}, "run_times": {"this_property": ["HSE06 single point with band energies (14 atoms, 48 k-points, bands at 8 k-points, spin-polarised): 49 s on 16 vCPUs (AMD EPYC)."]}}